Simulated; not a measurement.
{"formula": "SrTe", "space_group": "Fm-3m", "property": "point defect", "of": {"defect": "Ba on Sr's site"}, "method": {"name": "HSE06 supercell at one k-point, with the atoms held where r²SCAN+rVV10 left them after a search in PBEsol, and corrected for its size", "program": "VASP 6.6.1, with our DFT code for the band gap and the permittivities, and pydefect 0.10.1 for the correction", "known_error": "This sort of defect wasn't checked systematically, but donors' levels deeper than 0.1 eV were 0.3 eV from measured ones on average, and anion vacancies' 0.5 eV."}, "notes": ["Charges from +2 to −2 were calculated, in a supercell of 54 atoms whose images lie 14.1 Å apart. There, at one mean-value k-point, away from Γ, VASP relaxed 16 defect structures with PBEsol, and then, with r²SCAN+rVV10, the best at each charge that the defect held. A relaxation stops, often at its first step in the second functional, once it is predicted to gain under 4 meV more in the first or 8 meV in the second, and that gain is counted. One that runs out of steps may have up to 50 meV left. The size correction (after Kumagai and Oba) uses a static permittivity of 10.2.", "An electron that might trap itself beside it wasn't sought. Only the nearest neighbours are listed, so longer bonds may be left out.", "The remaining notes are on the crystal's structure and ground state.", "The gap in r²SCAN+rVV10 is typically 20 to 30% too narrow, by our tests.", "With spin–orbit coupling a gap in r²SCAN+rVV10 is usually too narrow, so it needn't be nearer the real one than the gap without."], "caution": "Some of these results are doubtful; see the notes after them.", "values": {"host_band_gap_eV": 2.45, "stable_charges": [0], "transition_levels": []}, "structure": {"cell": {"a": 6.666}, "sites": [["Sr", "4a", 0, 0, 0], ["Te", "4b", 0.5, 0.5, 0.5]], "relaxed_in": "r²SCAN+rVV10", "starting_structure": "a calculated one from the Materials Project"}, "ground_state": {"method": "r²SCAN+rVV10", "program": "our DFT code", "energy_above_hull_meV_per_atom": 0, "magnetic_order": "none"}, "notes_on_the_results": {"notes": ["VASP then ran HSE06 on one of the defect's structures and on the perfect cell, with the atoms held. Those are the states that were stable in r²SCAN or might become so, and the hybrid hasn't tested any other charge. The valence-band top is the perfect cell's highest level, moved by r²SCAN's step from its k-point to the true top, and the gap of 2.4 eV is HSE06's by our DFT code. These values leave out spin–orbit coupling, which narrows the ground state's gap by 0.27 eV.", "The defect is neutral at every Fermi level, with no level found in the gap. No positive state was found to be stable in the gap. No negative state was found to be stable in the gap.", "Counting from the valence-band top, the study from r²SCAN+rVV10's energies, in the same gap, has no level in the gap.", "At a charge of 0, it has 6 Te at 3.41 Å, where Sr had 6 Te at 3.33 Å.", "HSE06 often makes so wide a gap too narrow, by a few tenths of an eV or, in the widest, by over 2 eV, so levels may lie further from one edge or both than is given, and one just inside the true gap may be missed."]}, "run_times": {"this_property": ["Our DFT code, r²SCAN single point, 2 runs (2 atoms): 5 s (8×8×8 k-mesh) and 6 s (5×5×5 k-mesh) on 4 vCPUs (AMD EPYC).", "Our DFT code, r²SCAN single point with band energies, 4 runs (2 atoms): from 4 s (5×5×5 k-mesh, bands at 6 k-points) to 6 s (5×5×5 k-mesh, bands at 12 k-points) on 4 vCPUs (AMD EPYC), summing to 21 s.", "Our DFT code, HSE06 single point with band energies (2 atoms, 5×5×5 k-mesh, bands at 1 k-point): 5 s on 16 vCPUs (AMD EPYC).", "Our DFT code, r²SCAN DFPT Γ-point phonons, permittivity and Born charges with their ground state (2 atoms, 6×6×6 k-mesh, further k-points of its own for the field's response): 11 s on 4 vCPUs (AMD EPYC).", "pydefect, finite-size charge corrections, 14 runs: 2 to 3 s each on 4 vCPUs (AMD EPYC), summing to 41 s.", "Its runs, timed or not, include those on the perfect crystal, and the semilocal search for the defect's structures."]}}